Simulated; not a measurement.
{"formula": "KNa2RhH6", "space_group": "P-3m1", "property": "electric field gradients and quadrupole couplings", "method": {"name": "r²SCAN", "program": "dft", "known_error": "In our tests on 74 crystals, 83 quadrupole couplings of various elements lay typically 10% from the measured ones, and within 25% four times in five, though small ones can be far off."}, "notes": ["The gradients are for atoms at rest. Vzz is the tensor's principal value of largest size. A coupling is the size of eQVzz/h, for the isotope's tabulated quadrupole moment Q (Stone, IAEA, INDC(NDS)-0833, 2021).", "Our tests had no ²H.", "The remaining notes are on the crystal's structure and ground state.", "The gap in r²SCAN is typically 20 to 30% too narrow, by our tests."], "structure": {"cell": {"a": 5.291, "c": 6.616}, "sites": [["K", "1a", 0, 0, 0], ["Na", "2d", "1/3", "2/3", 0.4277], ["Rh", "1b", 0, 0, 0.5], ["H", "6i", 0.1453, 0.8547, 0.6504]], "relaxed_in": "r²SCAN", "starting_structure": "a calculated one from the Alexandria database"}, "values": {"sites": {"K": {"Vzz_1e21_V_per_m2": -7.4, "asymmetry": 0.0, "isotope": "39K", "quadrupole_coupling_size_MHz": 10.8, "highest_NQR_line_MHz": 5.39}, "Na": {"Vzz_1e21_V_per_m2": 1.52, "asymmetry": 0.0, "Vzz_axis": "along c", "isotope": "23Na", "quadrupole_coupling_size_MHz": 3.82, "highest_NQR_line_MHz": 1.91}, "Rh": {"Vzz_1e21_V_per_m2": 2.22, "asymmetry": 0.0}, "H": {"Vzz_1e21_V_per_m2": 1.02, "asymmetry": 0.18, "isotope": "2H", "quadrupole_coupling_size_MHz": 0.07, "highest_NQR_line_MHz": 0.056}}}, "ground_state": {"method": "r²SCAN", "program": "dft", "energy_above_hull_meV_per_atom": 36, "magnetic_order": "none"}, "run_times": {"this_property": ["r²SCAN single point with electric field gradients (10 atoms, 288 k-points): 9 s on 4 vCPUs (Intel Xeon)."]}}